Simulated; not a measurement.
{"formula": "Sn(BF4)F", "space_group": "Cc", "property": "infrared spectrum", "method": {"name": "r²SCAN+rVV10, from the harmonic vibrations at Γ and the Born charges, with the response to a field in r²SCAN", "program": "dft", "known_error": "In our tests of r²SCAN on 200 measured infrared and Raman lines of 41 crystals, half of the frequencies were within 1.6% and nine in ten within 7%, soft ones worst, but no intensity was compared with a measurement."}, "notes": ["By symmetry, the optical modes are 19A′ + 20A″, seen in both Raman and infrared spectra.", "Only a few kinds of bond are examined in naming a mode's motion, so it may also stretch others.", "The lines are at their harmonic, transverse frequencies. Stability away from Γ wasn't calculated. Intensities are areas, averaged over directions and for a mole of the formula as it's written. A relative one has the largest as 100. Brackets give the direction of the field that is absorbed. Only the main shares of the kinetic energy are given.", "The values leave out spin–orbit coupling.", "The remaining notes are on the crystal's structure and ground state.", "The gap of a halide in r²SCAN+rVV10 is typically 25 to 35% too narrow, by our tests."], "caution": "Some of these results are doubtful; see the notes after them.", "values": {"infrared_active_lines": 39, "strongest_line_cm-1": 1145, "its_intensity_km_per_mol": 604, "total_intensity_km_per_mol": 3287, "highest_polar_longitudinal_frequency_cm-1": 1213, "lines": [{"frequency_cm-1": 58, "symmetry": "A′ (⊥ b)", "relative_intensity": 5, "raman_active": true, "kinetic_energy": "F 61%, Sn 36%"}, {"frequency_cm-1": 62, "symmetry": "A″ (∥ b)", "relative_intensity": 0, "raman_active": true, "kinetic_energy": "F 92%", "motion": "turns BF₄ groups"}, {"frequency_cm-1": 65, "symmetry": "A″ (∥ b)", "relative_intensity": 2, "raman_active": true, "kinetic_energy": "Sn 80%, F 18%"}, {"frequency_cm-1": 68, "symmetry": "A′ (⊥ b)", "relative_intensity": 1, "raman_active": true, "kinetic_energy": "F 89%", "motion": "turns BF₄ groups"}, {"frequency_cm-1": 75, "symmetry": "A″ (∥ b)", "relative_intensity": 3, "raman_active": true, "kinetic_energy": "F 67%, Sn 26%"}, {"frequency_cm-1": 90, "symmetry": "A′ (⊥ b)", "relative_intensity": 23, "raman_active": true, "kinetic_energy": "F 62%, Sn 35%"}, {"frequency_cm-1": 109, "symmetry": "A″ (∥ b)", "relative_intensity": 0, "raman_active": true, "kinetic_energy": "F 62%, Sn 36%"}, {"frequency_cm-1": 111, "symmetry": "A′ (⊥ b)", "relative_intensity": 0, "raman_active": true, "kinetic_energy": "F 90%"}, {"frequency_cm-1": 117, "symmetry": "A′ (⊥ b)", "relative_intensity": 13, "raman_active": true, "kinetic_energy": "F 83%, Sn 16%"}, {"frequency_cm-1": 120, "symmetry": "A″ (∥ b)", "relative_intensity": 2, "raman_active": true, "kinetic_energy": "F 72%, Sn 19%", "motion": "shifts BF₄ groups"}, {"frequency_cm-1": 131, "symmetry": "A′ (⊥ b)", "relative_intensity": 2, "raman_active": true, "kinetic_energy": "F 92%", "motion": "turns BF₄ groups"}, {"frequency_cm-1": 134, "symmetry": "A″ (∥ b)", "relative_intensity": 3, "raman_active": true, "kinetic_energy": "F 69%, Sn 27%"}, {"frequency_cm-1": 139, "symmetry": "A′ (⊥ b)", "relative_intensity": 2, "raman_active": true, "kinetic_energy": "F 68%, Sn 30%"}, {"frequency_cm-1": 141, "symmetry": "A″ (∥ b)", "relative_intensity": 0, "raman_active": true, "kinetic_energy": "F 89%", "motion": "turns BF₄ groups"}, {"frequency_cm-1": 165, "symmetry": "A″ (∥ b)", "relative_intensity": 2, "raman_active": true, "kinetic_energy": "F 80%, Sn 18%"}, {"frequency_cm-1": 170, "symmetry": "A′ (⊥ b)", "relative_intensity": 3, "raman_active": true, "kinetic_energy": "F 69%, Sn 29%"}, {"frequency_cm-1": 211, "symmetry": "A″ (∥ b)", "relative_intensity": 0, "raman_active": true, "kinetic_energy": "F 96%"}, {"frequency_cm-1": 273, "symmetry": "A″ (∥ b)", "relative_intensity": 3, "raman_active": true, "kinetic_energy": "F 86%"}, {"frequency_cm-1": 275, "symmetry": "A′ (⊥ b)", "relative_intensity": 4, "raman_active": true, "kinetic_energy": "F 75%, Sn 24%"}, {"frequency_cm-1": 332, "symmetry": "A′ (⊥ b)", "relative_intensity": 2, "raman_active": true, "kinetic_energy": "F 100%", "motion": "bends BF₄ groups"}, {"frequency_cm-1": 348, "symmetry": "A″ (∥ b)", "relative_intensity": 0, "raman_active": true, "kinetic_energy": "F 100%", "motion": "bends BF₄ groups"}, {"frequency_cm-1": 367, "symmetry": "A″ (∥ b)", "relative_intensity": 2, "raman_active": true, "kinetic_energy": "F 99%", "motion": "bends BF₄ groups"}, {"frequency_cm-1": 377, "symmetry": "A′ (⊥ b)", "relative_intensity": 12, "raman_active": true, "kinetic_energy": "F 97%", "motion": "bends BF₄ groups"}, {"frequency_cm-1": 383, "symmetry": "A′ (⊥ b)", "relative_intensity": 34, "raman_active": true, "kinetic_energy": "F 96%", "motion": "stretches Sn–F"}, {"frequency_cm-1": 453, "symmetry": "A″ (∥ b)", "relative_intensity": 27, "raman_active": true, "kinetic_energy": "F 93%", "motion": "stretches Sn–F"}, {"frequency_cm-1": 500, "symmetry": "A′ (⊥ b)", "relative_intensity": 3, "raman_active": true, "kinetic_energy": "F 93%", "motion": "bends BF₄ groups"}, {"frequency_cm-1": 502, "symmetry": "A″ (∥ b)", "relative_intensity": 0, "raman_active": true, "kinetic_energy": "F 93%", "motion": "bends BF₄ groups"}, {"frequency_cm-1": 511, "symmetry": "A′ (⊥ b)", "relative_intensity": 3, "raman_active": true, "kinetic_energy": "F 91%", "motion": "bends BF₄ groups"}, {"frequency_cm-1": 518, "symmetry": "A″ (∥ b)", "relative_intensity": 0, "raman_active": true, "kinetic_energy": "F 93%", "motion": "bends BF₄ groups"}, {"frequency_cm-1": 528, "symmetry": "A′ (⊥ b)", "relative_intensity": 0, "raman_active": true, "kinetic_energy": "F 94%", "motion": "bends BF₄ groups"}, {"frequency_cm-1": 538, "symmetry": "A″ (∥ b)", "relative_intensity": 1, "raman_active": true, "kinetic_energy": "F 93%", "motion": "bends BF₄ groups"}, {"frequency_cm-1": 761, "symmetry": "A′ (⊥ b)", "relative_intensity": 2, "raman_active": true, "kinetic_energy": "F 97%", "motion": "stretches B–F symmetrically"}, {"frequency_cm-1": 763, "symmetry": "A″ (∥ b)", "relative_intensity": 2, "raman_active": true, "kinetic_energy": "F 98%", "motion": "stretches B–F symmetrically"}, {"frequency_cm-1": 920, "symmetry": "A″ (∥ b)", "relative_intensity": 82, "raman_active": true, "kinetic_energy": "B 83%, F 16%", "motion": "stretches B–F antisymmetrically"}, {"frequency_cm-1": 948, "symmetry": "A′ (⊥ b)", "relative_intensity": 78, "raman_active": true, "kinetic_energy": "B 84%, F 16%", "motion": "stretches B–F antisymmetrically"}, {"frequency_cm-1": 1019, "symmetry": "A′ (⊥ b)", "relative_intensity": 94, "raman_active": true, "kinetic_energy": "B 77%, F 23%", "motion": "stretches B–F antisymmetrically"}, {"frequency_cm-1": 1044, "symmetry": "A″ (∥ b)", "relative_intensity": 5, "raman_active": true, "kinetic_energy": "B 78%, F 22%", "motion": "stretches B–F antisymmetrically"}, {"frequency_cm-1": 1134, "symmetry": "A″ (∥ b)", "relative_intensity": 25, "raman_active": true, "kinetic_energy": "B 79%, F 21%", "motion": "stretches B–F antisymmetrically"}, {"frequency_cm-1": 1145, "symmetry": "A′ (⊥ b)", "relative_intensity": 100, "raman_active": true, "kinetic_energy": "B 80%, F 20%", "motion": "stretches B–F antisymmetrically"}]}, "structure": {"cell": {"a": 11.044, "b": 6.628, "c": 5.572, "beta": 106.32}, "sites": [["Sn", "4a", 0, 0.217, 0], ["B", "4a", 0.2606, 0.309, -0.1227], ["F", "4a", 0.0541, 0.0404, 0.3234], ["F", "4a", 0.1512, 0.6354, 0.197], ["F", "4a", 0.2256, 0.2219, 0.0826], ["F", "4a", 0.3329, 0.5163, 0.4746], ["F", "4a", 0.3344, 0.1762, -0.2096]], "relaxed_in": "r²SCAN+rVV10", "starting_structure": "a calculated one from the Alexandria database"}, "ground_state": {"method": "r²SCAN+rVV10", "program": "dft", "energy_above_hull_meV_per_atom": 0, "magnetic_order": "none"}, "notes_on_the_results": {"notes": ["The second strongest line, at 1019 cm⁻¹, is 94% as strong as the strongest, so a small error could make them change places.", "The Born charges, as means over directions and each element's atoms, are 2.96 for Sn, 2.52 for B and −1.09 for F. A line's dipole needn't follow from the mean Born charges, since their principal values run from 2.11 to 3.01 for B and from −2.86 to −0.47 for F.", "The remaining notes are on the crystal's structure and ground state.", "The crystal's relaxation moved far from the starting structure.", "The crystal's strongest bonds, judged by their lengths, formed chains before its relaxation, and now form a three-dimensional network."]}, "run_times": {"this_property": ["r²SCAN+rVV10 finite-difference Γ-point phonons with their ground state (14 atoms, 48 k-points): 1.9 min on 16 vCPUs (Intel Xeon).", "r²SCAN DFPT permittivity and Born charges with their ground state (14 atoms, 48 k-points, further k-points of its own for the field's response): 12 s on 16 vCPUs (Intel Xeon).", "Together these used 34 vCPU-minutes."]}}